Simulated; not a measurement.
{"formula": "BaN", "space_group": "C2/m", "property": "dielectric response", "method": {"name": "r²SCAN+rVV10 finite displacements for the vibrations and the Born charges, by forces and Berry phases, and HSE06 perturbation theory for the electronic permittivity, at 0 K, in its magnetic order and averaged over that order's domains", "program": "dft", "known_error": "In our tests of this method on magnetic insulators in which HSE06 gave a value, most of them with a U, the electronic permittivity was typically 5% from the measured one (12 crystals, whose mean errors reached 10%), and the static one typically 7% (15, many measured at room temperature, whose mean errors reached 21%)."}, "notes": ["Perturbation theory here doesn't take r²SCAN with spin, so the electronic permittivity is HSE06's, on the same structure.", "The indices and the reflectance, at normal incidence, hold well below the gap and above the vibrations, and the polarisability is by Clausius and Mossotti's relation. A single permittivity is a mean over directions, and the single index and the reflectance follow from the mean electronic permittivity. The principal indices are listed lowest first, and the birefringence is their spread.", "Tensors have x along a and y in the plane of a and b, and a Born tensor is that of the atom at its site's listed position, with a row for each direction of the field. An element's sites are numbered in the structure's order.", "The listed frequencies are harmonic, at Γ and transverse, with each degenerate set given once. Stability away from Γ wasn't calculated.", "The remaining notes are on the crystal's structure and ground state.", "r²SCAN+rVV10 can choose the wrong magnetic order, or give one to a crystal that really has none."], "caution": "Some of these results are doubtful; see the notes after them.", "structure": {"cell": {"a": 14.244, "b": 3.953, "c": 6.813, "beta": 91.01}, "sites": [["Ba", "4i", 0.1443, 0, 0.4104], ["Ba", "4i", 0.3577, 0, 0.0912], ["N", "4i", 0.238, 0, 0.7521], ["N", "4i", 0.4846, 0, 0.4151]], "relaxed_in": "r²SCAN+rVV10", "starting_structure": "a guess, made by putting other elements into another crystal's structure, and relaxing or resizing it with learned potentials"}, "values": {"static_permittivity": 22.5, "electronic_permittivity": 7.16, "ionic_permittivity": 15.4, "refractive_index": 2.68, "principal_refractive_indices": [2.467, 2.708, 2.841], "birefringence": 0.374, "reflectance_below_the_gap": 0.208, "electronic_polarisability_Å3_per_formula_unit": 7.7, "static_permittivity_tensor": [[13.9, 0, 2.0], [0, 31.6, 0], [2.0, 0, 22.1]], "electronic_permittivity_tensor": [[6.09, 0, -0.05], [0, 8.07, 0], [-0.05, 0, 7.33]], "born_charges_e": [{"site": "Ba1", "mean": 2.39, "tensor": [[2.68, 0, -0.26], [0, 2.39, 0], [0.15, 0, 2.11]]}, {"site": "Ba2", "mean": 2.57, "tensor": [[2.01, 0, 0.53], [0, 3.08, 0], [0.41, 0, 2.63]]}, {"site": "N1", "mean": -3.54, "tensor": [[-2.72, 0, -0.14], [0, -4.23, 0], [-0.08, 0, -3.66]]}, {"site": "N2", "mean": -1.43, "tensor": [[-1.98, 0, -0.14], [0, -1.23, 0], [-0.47, 0, -1.08]]}], "infrared_active_frequencies_cm-1": [63, 77, 134, 178, 187, 204, 211, 226, 389], "permittivity_that_each_adds": [0.01, 0.63, 0.04, 6.97, 0.66, 0.84, 4.38, 1.52, 0.31], "other_optical_frequencies_cm-1": [66, 71, 84, 92, 129, 142, 188, 230, 303, 318, 375, 1493], "highest_polar_longitudinal_frequency_cm-1": 433}, "ground_state": {"method": "r²SCAN+rVV10", "program": "dft", "energy_above_hull_meV_per_atom": 22, "magnetic_order": "antiferromagnetic"}, "notes_on_the_results": {"notes": ["Of the 15.4 that the ions add to the mean permittivity, 6.97 comes from the vibration at 178 cm⁻¹ (kinetic energy 91% N), 4.38 from that at 211 cm⁻¹ (91% N) and 1.52 from that at 226 cm⁻¹ (94% N). The lowest vibration that adds 0.1 or more is at 77 cm⁻¹ (95% Ba), and adds 0.63. The polar vibrations' mean frequency, weighted by what each adds and taken over inverse squares, is 176 cm⁻¹.", "The lowest optical vibration's kinetic energy is 97% Ba, and the highest one's 100% N.", "Where the gap without exact exchange is narrow or closed, as it is here, HSE06's electronic permittivity can be far off.", "Whether it has a gap depends on its magnetic state, since it is a metal in at least one other that was tried.", "The structure's symmetry forbids piezoelectricity.", "A comparison in PBEsol, without dispersion forces, on the crystal relaxed again, gave no result. In PBEsol the least direct gap is only 0.29 eV, under our limit of 0.3 eV, below which the response to a field may not be converged. That relaxation, and any run in PBEsol with phonons or Berry phases, count in this record's times, but not in its values.", "The remaining notes are on the crystal's structure and ground state.", "Only estimates put some other structures of this formula higher, so one may still be lower. They rest partly on a stored DFT result in the DFT code's r²SCAN, shifted by a fit to the scale of the DFT code's r²SCAN+rVV10, and partly on a structure that a learned potential relaxed, and DFT didn't.", "Where a spin is spread over several atoms, as here, the gap in r²SCAN+rVV10 was typically about half of HSE06's in our tests."]}, "run_times": {"this_property": ["r²SCAN+rVV10 finite-difference Γ-point phonons with their ground state (16 atoms, 120 k-points, spin-polarised): 14 min on 16 vCPUs (Intel Xeon).", "r²SCAN+rVV10 single point with Berry-phase polarisation, 25 runs (16 atoms, 5×5×5 k-mesh, spin-polarised): 12 to 69 s each on 16 vCPUs, summing to 15 min.", "HSE06 single point (16 atoms, 3×3×3 k-mesh, spin-polarised): 35 s on 16 vCPUs (Intel Xeon).", "HSE06 DFPT permittivity and Born charges with their ground state (16 atoms, 3×3×3 k-mesh, further k-points of its own for the field's response, spin-polarised): 4.0 min on 32 vCPUs (AMD EPYC).", "PBEsol single point (16 atoms, 3×3×3 k-mesh, spin-polarised): 10 s on 4 vCPUs (AMD EPYC).", "PBEsol single point (16 atoms, 120 k-points, spin-polarised): 19 s on 16 vCPUs (AMD EPYC).", "PBEsol relaxation (16 atoms, 4×4×4 k-mesh, spin-polarised, 6 steps): 14 s on 16 vCPUs (AMD EPYC).", "PBEsol single point with band energies, 3 runs (16 atoms, 120 k-points, spin-polarised): from 17 s (bands at 30 k-points) to 31 s (bands at 204 k-points) on 16 vCPUs (AMD EPYC), summing to 66 s.", "Together these used 10 vCPU-hours."]}}